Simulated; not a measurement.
{"formula": "Ag5As", "space_group": "Cm", "property": "optical response and colour of a metal", "method": {"name": "r²SCAN", "program": "dft", "known_error": "In our tests on 21 metals, its reflectance near 633 nm missed the measured one by 4 percentage points in the median, but by 19 to 28 in copper, TiN and AuAl₂, and in an earlier test by 38 in VN."}, "notes": ["The spectrum is that of independent particles, without local fields or spin–orbit coupling. The free electrons' damping isn't calculated, but taken as 0.1 eV. The transitions between bands are smeared by 0.1 eV, and their lifetimes, which would smooth peaks and dips, are left out.", "A reflectance is a flat surface's at normal incidence, and the colour is that of its mirror reflection in daylight. They and ε are means over polarisations. The film is free-standing and has that mean ε, and the sunlight is AM1.5G. The sphere is far smaller than the wavelength, and a value for a range is a mean over photon energy.", "r²SCAN puts the filled d bands of Ag too high, so any transitions from them begin too low, in a true metal by some tenths of an eV.", "The lowest plasmon is taken as the first energy at which ε₁ rises through zero with an ε₂ under 2, or under 5 if that zero is sharp."], "values": {"unscreened_plasma_energy_of_free_electrons_eV": 5.79, "least_unscreened_plasma_energy_over_polarisations_eV": 4.79, "polarisation_of_plasmon_and_onset": "in the direction in which the crystal conducts best", "lowest_plasmon_eV": null, "interband_onset_eV": null, "reflectance_percent": {"450 nm": 64, "550 nm": 70, "633 nm": 70, "650 nm": 69}, "permittivity_at_633_nm": {"ε1": -15, "ε2": 23}, "interband_ε2": {"0.5 eV": 51, "0.75 eV": 45, "1 eV": 37, "1.25 eV": 36, "1.5 eV": 31, "2 eV": 21, "3 eV": 7.3, "5 eV": 4.7}, "plasmonic_quality_−ε1/ε2_at_633_nm": 0.64, "colour_CIELAB": {"L*": 87, "a*": -1, "b*": 5, "C*": 5}, "sunlight_absorbed_by_an_opaque_piece_percent": 29, "daylight_through_a_10_nm_film_percent": 24, "width_of_hyperbolic_range_eV": 0.0, "absorption_of_a_small_sphere_in_water_um2_per_um3": {"400 to 700 nm": 19, "700 to 1350 nm": 3.7}, "mean_interband_ε2_from_800_to_2500_nm": 39}, "structure": {"cell": {"a": 10.776, "b": 2.909, "c": 6.962, "beta": 104.37}, "sites": [["Ag", "2a", 0, 0, 0], ["Ag", "2a", 0.0515, 0, 0.6099], ["Ag", "2a", 0.3291, 0, 0.6672], ["Ag", "2a", 0.3915, 0, 0.2847], ["Ag", "2a", 0.6655, 0, 0.3348], ["As", "2a", 0.725, 0, 0.9547]], "relaxed_in": "r²SCAN", "starting_structure": "a calculated one from the Alexandria database"}, "ground_state": {"method": "r²SCAN", "program": "dft", "energy_above_hull_meV_per_atom": 73, "magnetic_order": "none"}, "notes_on_the_results": {"notes": ["The free electrons' plasma energy is 5.79 eV (6.3 along b, 6.1 at 48° from c and 4.8 at 34° from a). The plasmon is given for light polarised in the direction in which the crystal conducts best. That polarisation's ε₁ first rises through zero at 7.86 eV, but with an ε₂ of 2.5 that is too damped to count as a plasmon. With such a loss a zero counts only if its width is under a fifth of its energy, and this one's width is more than that energy. That polarisation has no plasmon up to 22 eV.", "Up to 8 eV, the mean ε₂ of the transitions between bands has a local peak of 51 at 0.5 eV. For light polarised in the direction in which the crystal conducts best, the ε₂ of the transitions between bands is already over 1 at 0.3 eV, the lowest energy that is looked at, so no onset is given.", "At 633 nm, depending on the polarisation, the reflectance runs from 67 to 71%, a contrast of 4 points.", "The absorption of a small sphere of it in water has no strong, clear peak between 0.5 and 5 eV, but rises to 101 μm² per μm³ by 5 eV. The sphere's plasmon needs ε₁ near −3.5 and a small ε₂.", "From 7.78 eV to 8 eV, the highest that is looked at, ε₁ is negative for one polarisation and positive for another, and that is the widest of several such stretches. But to count as hyperbolic it has to be larger in size than ε₂ in both, and no such range is 0.05 eV wide. Within that stretch it comes nearest at 7.92 eV, where ε is −0.23 + 2.6i at 46° from c and 0.03 + 2.7i at 32° from a."]}, "run_times": {"this_property": ["r²SCAN single point with independent-particle optics (6 atoms, 648 k-points, 324-point k-mesh for the optics, 88 bands, k·p interpolation between the k-points): 2.5 min on 4 vCPUs (Intel Xeon)."]}}